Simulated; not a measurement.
{"material": "amorphous Sb₃₀Si₁₅Se₅₅", "nominal_atomic_percent": {"Sb": 30.0, "Se": 55.0, "Si": 15.0}, "how_its_cells_were_made": "A learned potential (a NEP) cooled 6 melts of about 100 atoms (starting temperature 1200 K) at 0.7 K/ps, under 0.3 GPa, and another, PET-MAD, annealed them. VASP, in r²SCAN+rVV10 without spin, then relaxed each glass's atoms and volume at 0 K. The melts were cooled under a load, which was chosen to bring six trial glasses near their measured densities. So fast a quench leaves more disorder than a real glass has, and the composition may really crystallise or unmix.", "cell": "Number 2 of 6. One cell's values scatter about the glass's.", "atoms_in_the_cell": {"Sb": 30, "Se": 55, "Si": 15}, "structure": {"method": "A learned potential's quench, last relaxed in r²SCAN+rVV10 by our DFT code.", "cubic_cell_side_angstrom": 14.622, "positions_angstrom": {"Sb": [[0.9, 1.89, 8.4], [9.61, 5.2, 3.27], [7.51, 4.23, 5.08], [7.5, 1.06, 8.87], [7.82, 11.6, 10.34], [9.96, 12.94, 12.92], [0.36, 5.54, 3.5], [11.77, 3.34, 4.11], [9.97, 3.57, 6.37], [7.08, 7.5, 6.03], [11.07, 6.03, 7.35], [4.11, 6.82, 6.38], [7.65, 9.56, 8.04], [5.75, 6.52, 2.61], [13.83, 13.52, 11.03], [0.03, 9.08, 2.3], [5.09, 8.68, 9.18], [7.17, 13.62, 12.39], [7.04, 1.8, 3.42], [0.66, 7.29, 11.25], [11.64, 6.27, 12.12], [9.98, 7.44, 5.07], [9.92, 1.05, 0.63], [4.59, 5.58, 0.11], [8.3, 5.91, 8.2], [1.21, 10.24, 8.5], [2.41, 3.71, 0.65], [10.85, 9.54, 3.15], [9.01, 13.22, 8.26], [13.65, 9.08, 6.89]], "Se": [[13.44, 4.94, 5.49], [9.87, 12.42, 0.89], [1.16, 14.37, 0.7], [2.95, 5.07, 11.34], [6.39, 3.73, 0.48], [13.69, 11.3, 14.29], [7.06, 0.22, 0.61], [12.65, 1.96, 1.0], [13.61, 4.9, 13.24], [6.51, 11.02, 14.58], [1.78, 11.0, 2.21], [1.07, 7.92, 4.4], [6.47, 11.52, 6.68], [2.93, 10.41, 6.48], [9.91, 3.59, 14.19], [8.54, 8.67, 2.18], [3.39, 13.76, 3.98], [4.87, 8.99, 2.75], [5.06, 5.12, 8.14], [13.15, 13.16, 2.66], [0.34, 2.2, 10.98], [11.05, 14.06, 9.68], [13.38, 10.94, 10.93], [6.74, 0.23, 5.54], [13.66, 10.86, 4.97], [6.92, 12.09, 3.22], [8.91, 7.61, 10.18], [4.05, 5.38, 4.21], [12.98, 2.18, 7.84], [7.99, 1.26, 11.43], [3.84, 2.15, 2.13], [12.78, 6.13, 2.22], [3.83, 2.17, 9.79], [1.11, 7.33, 0.56], [11.67, 10.57, 7.91], [1.33, 4.46, 7.93], [4.36, 11.12, 9.85], [12.87, 7.56, 10.24], [3.91, 13.9, 7.79], [12.08, 8.08, 13.96], [1.96, 9.4, 12.32], [1.59, 12.98, 11.97], [9.6, 1.25, 3.24], [3.24, 2.0, 13.46], [9.74, 10.63, 11.78], [9.71, 2.45, 8.69], [11.8, 14.0, 5.93], [5.55, 8.17, 11.69], [14.49, 13.51, 8.49], [0.35, 1.7, 3.83], [7.12, 4.53, 11.46], [1.69, 7.7, 8.9], [8.19, 6.85, 13.82], [9.88, 11.38, 4.68], [3.43, 2.17, 5.76]], "Si": [[7.93, 4.56, 13.64], [7.37, 6.81, 11.68], [4.43, 11.68, 7.65], [12.53, 14.57, 8.0], [0.21, 12.39, 1.3], [0.47, 11.05, 12.43], [4.45, 0.13, 5.75], [2.46, 2.81, 11.52], [7.6, 12.69, 1.12], [11.75, 11.68, 5.95], [14.07, 0.53, 2.01], [2.59, 1.28, 3.81], [6.74, 10.12, 2.09], [3.22, 4.32, 9.16], [13.61, 6.58, 0.13]]}}, "density": {"method": "The volume that VASP's r²SCAN+rVV10 gave after the learned potential's quench.", "known_error": "It was about 4% under the measured density in 32 chalcogenide glasses and films.", "g_per_cm3": 4.47}, "thermal_conductivity": {"method": "Calculated by the harmonic theory of Allen and Feldman, in r²SCAN+rVV10 without spin, by our plane-wave PAW DFT code. That relaxed the cell's atoms again at its volume, to 0.003 eV/Å, and found its force constants by perturbation theory, at 300 eV and Γ. They were interpolated to 4×4×4 wavevectors, with the long-ranged forces of the Born charges. A mode's diffusivity sums its couplings to the others by the heat flux, and we gave that sum's delta function a Gaussian's standard deviation of 0.4 meV, which is four spacings of the lower half of the modes. The modes have Bose–Einstein statistics, and the structure is frozen at every temperature. Anharmonicity, the long free paths of sound waves, any electrons' heat and a film's interfaces are left out.", "known_error": "It usually reads low, and it failed its check on changes. For about 35 chalcogenide glasses and films at room temperature, it gave a median of about 0.75 of the measured value, and 0.6 to 1.15 for eight in ten. Most bulk selenides read about 0.7, as did Ge₂Sb₂Te₅, the best-measured film, while one laboratory's films and two Te-rich glasses mostly read high. It followed the changes among bulk Ge–Ga–Se glasses, but among like tellurides it did worse than assuming none. Other temperatures are unchecked, and many such glasses soften or crystallise below 600 K.", "at_300_k_w_per_m_k": 0.138, "along_x_y_and_z_at_300_k_w_per_m_k": [0.109, 0.156, 0.15], "by_temperature_w_per_m_k": {"100 K": 0.124, "150 K": 0.131, "200 K": 0.135, "250 K": 0.137, "300 K": 0.138, "400 K": 0.14, "500 K": 0.14, "600 K": 0.141}}, "dielectric_response": {"method": "Perturbation theory in r²SCAN+rVV10 by our DFT code, on one shifted k-point, with the ions' part from the harmonic modes at Γ. One soft mode can dominate that part in a cell.", "known_error": "These weren't checked against measurements, and defect levels in a quenched cell's gap can inflate them. In 99 chalcogenide cells the electronic constant was a median 6% above that of a method in VASP, and the static one 9%. In this cell, the program warned that the k-points may be too few for this response.", "electronic_dielectric_constant": 8.2, "static_dielectric_constant": 14.0, "mean_born_charges_e": {"Sb": 1.65, "Se": -1.59, "Si": 2.52}}, "run_times": ["r²SCAN+rVV10 relaxation, perturbation theory with a field and Allen–Feldman sums in our DFT code (100 atoms): 957 s on 16 vCPUs (AMD EPYC)."]}